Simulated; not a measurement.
{"material": "amorphous Si₃₂Te₆₈", "family": "selector and phase-change alloys", "design": {"base": "Te", "second": "Si", "second_percent": 32, "third": null, "third_percent": 0, "fourth": null, "fourth_percent": 0}, "nominal_atomic_percent": {"Si": 32.0, "Te": 68.0}, "method": "One cell of this glass, which learned potentials quenched from the melt and DFT then relaxed. One cell's values scatter about the glass's. The melts were cooled under a load, which was chosen to bring six trial glasses near their measured densities. So fast a quench leaves more disorder than a real glass has, and the composition may really crystallise or unmix. VASP then calculated the cells in r²SCAN+rVV10 at one k-point, without spin. A cell counts as relaxed if no force is over 0.15 eV/Å. A learned potential proposes how the ions follow a strain or a field, and directions in which it slides are pinned. That can leave one cell's modulus a fifth too high. The moduli are Voigt's averages, an upper bound. Neighbours are counted within 0.4 Å of the sum of their covalent radii but not across four-membered rings, and their means are over the atoms. The mean bond length averages each kind of bond's median. The formation energy is from the elements' crystals and molecules, whose runs had their own cutoff and k-meshes, with no correction. The electrons' responses are plain r²SCAN's. The spectrum is of independent electrons on a finer mesh, with the empty bands raised by HSE06's shift. Tauc's line is fitted where α is 100,000 to 400,000 per cm. The index is at 1550 nm, from that spectrum alone. The index leaves out the defects' absorption, below the Tauc gap or under 0.25 eV in r²SCAN. A nearly gapless cell's index can be a fifth from the others'.", "check_against_measurements": {"summary": "Against measurements on chalcogenide films and glasses, this method's mean error, and its root-mean-square error in a change, were: density 3% low and 4% (32 cases, and 1 with no value); Young's modulus 14% low and 20% (32 cases); index 7% high and 11% (18 cases); dielectric constant κ 4% high and 24% (8 cases, and 2 with no value); Tauc gap 22% low and 29% (27 cases). Over amorphous materials of all sorts, they were 1% high and 2% for 50 bond lengths, and 1% high and 13% for 53 coordination numbers. Between like materials the Tauc gap did no better than predicting no change. There were too few cases to judge dielectric constant κ. No formation energy or thermal conductivity was compared.", "properties": {"density": {"bar": "met", "least_change_taken_as_resolved": "10%"}, "Young's modulus": {"bar": "missed, with an error in a change of 20%, against a bar of 13% and 44% for predicting no change", "least_change_taken_as_resolved": "22%"}, "refractive index": {"bar": "missed, with an error in a change of 11%, against a bar of 3.5% and 22% for predicting no change", "least_change_taken_as_resolved": "13%"}, "mean bond length": {"bar": "missed, with an error in a change of 2.7% among films, against a bar of 2% and 22% for predicting no change", "least_change_taken_as_resolved": "4%"}, "mean coordination number": {"bar": "missed, with an error in a change of 13% (15% among films), against a bar of 10% and 69% for predicting no change", "least_change_taken_as_resolved": "17%"}}, "failed": {"Tauc gap, between like materials": "an error in a change of 29%, against a bar of 9% and 24% for predicting no change"}}, "atoms_in_the_cell": {"Si": 32, "Te": 68}, "density_g_per_cm3": 4.542, "youngs_modulus_gpa": 20.26, "mean_coordination": 2.66, "mean_bond_length_angstrom": 2.558, "formation_energy_ev_per_atom": 0.025, "refractive_index": 3.064, "tauc_gap_ev": 1.237, "bulk_modulus_gpa": 14.186, "shear_modulus_gpa": 8.027, "hse06_gap_between_levels_at_gamma_ev": 0.323, "failures": ["It gave no response to a field. Its gap in r²SCAN is under 0.25 eV, which is too narrow for a finite field."], "structure_from_the_learned_potential": {"cubic_cell_side_angstrom": 15.245, "positions_angstrom": {"Si": [[10.295, 10.164, 4.536], [3.642, 11.946, 3.631], [9.044, 4.597, 10.058], [12.02, 8.216, 14.051], [7.997, 3.009, 6.367], [4.97, 15.145, 15.104], [13.988, 6.048, 7.283], [1.531, 4.786, 15.115], [2.605, 11.612, 5.714], [14.335, 2.26, 1.516], [3.715, 3.978, 14.676], [10.625, 14.026, 8.431], [5.907, 12.354, 12.737], [3.862, 7.525, 13.589], [5.555, 10.053, 12.276], [4.305, 1.79, 13.825], [1.103, 14.09, 8.101], [7.687, 11.836, 9.526], [0.358, 1.943, 13.177], [10.125, 5.719, 13.32], [6.849, 11.269, 5.175], [8.069, 11.739, 7.166], [2.429, 7.648, 6.762], [13.526, 0.808, 9.836], [4.934, 4.993, 6.393], [7.354, 14.786, 15.126], [14.17, 13.99, 8.96], [14.181, 11.17, 13.926], [13.191, 10.148, 2.027], [12.496, 7.162, 3.97], [4.37, 2.678, 6.584], [1.763, 1.181, 8.0]], "Te": [[7.471, 6.057, 11.318], [4.118, 0.377, 2.214], [12.367, 2.736, 15.229], [1.02, 6.286, 8.396], [3.979, 1.979, 8.997], [4.549, 9.994, 2.364], [10.182, 2.096, 5.687], [6.232, 1.422, 5.53], [2.288, 13.555, 2.212], [9.931, 10.001, 7.029], [15.134, 2.583, 9.03], [4.273, 12.429, 7.466], [11.101, 10.068, 0.423], [14.386, 8.721, 13.368], [5.552, 13.33, 4.509], [8.532, 1.189, 13.648], [6.088, 8.592, 14.267], [13.742, 12.06, 10.543], [0.715, 0.874, 0.162], [8.745, 14.16, 6.764], [11.059, 1.116, 9.354], [12.522, 11.341, 4.112], [2.15, 1.968, 5.6], [12.656, 13.405, 7.059], [2.363, 12.419, 9.488], [6.653, 2.765, 1.814], [5.41, 9.17, 4.888], [13.516, 0.801, 12.331], [14.221, 7.871, 2.238], [4.424, 8.44, 8.111], [4.79, 5.798, 8.79], [3.274, 6.171, 4.867], [7.177, 9.518, 10.382], [11.427, 0.167, 0.168], [7.865, 5.179, 14.189], [7.303, 5.315, 5.51], [10.272, 8.011, 12.266], [14.108, 4.111, 5.656], [8.948, 4.218, 1.498], [0.415, 4.358, 2.12], [15.227, 4.45, 13.147], [2.202, 7.236, 0.258], [7.641, 2.772, 8.903], [13.024, 8.132, 6.235], [4.069, 5.263, 12.509], [10.257, 5.85, 8.195], [0.435, 12.571, 12.503], [6.201, 13.613, 10.535], [7.857, 12.389, 14.36], [11.813, 6.012, 15.24], [2.508, 1.165, 12.084], [10.753, 3.777, 11.783], [14.842, 11.745, 1.033], [0.836, 13.434, 5.671], [3.147, 9.321, 11.921], [4.88, 4.973, 1.433], [10.223, 7.997, 3.225], [6.214, 1.924, 12.181], [7.987, 15.104, 2.298], [1.077, 9.627, 5.971], [3.889, 13.056, 14.104], [11.884, 4.746, 4.179], [12.728, 5.702, 9.445], [10.099, 12.298, 10.225], [10.783, 0.618, 2.897], [13.697, 0.982, 3.542], [8.58, 11.535, 3.366], [11.759, 11.827, 13.541]]}}, "structure_relaxed_by_dft": {"cubic_cell_side_angstrom": 15.184, "positions_angstrom": {"Si": [[10.339, 10.116, 4.416], [3.668, 11.953, 3.521], [9.008, 4.628, 10.036], [11.961, 8.053, 13.952], [7.869, 3.111, 6.281], [4.993, 15.051, 15.115], [13.778, 6.212, 7.457], [1.458, 4.672, 15.11], [2.698, 11.667, 5.649], [14.23, 2.195, 1.621], [3.641, 3.876, 14.647], [10.616, 13.985, 8.287], [5.945, 12.218, 12.723], [3.828, 7.36, 13.523], [5.602, 9.908, 12.221], [4.302, 1.719, 13.818], [1.164, 14.205, 8.04], [7.686, 11.727, 9.401], [0.325, 1.86, 13.14], [10.116, 5.522, 13.316], [6.835, 11.27, 5.043], [8.074, 11.688, 7.037], [2.291, 7.817, 6.796], [13.413, 0.784, 9.841], [4.87, 5.176, 6.351], [7.356, 14.646, 15.131], [14.172, 13.977, 8.883], [14.191, 10.977, 13.716], [13.251, 10.038, 1.943], [12.53, 7.042, 3.885], [4.254, 2.896, 6.632], [1.69, 1.373, 8.05]], "Te": [[7.397, 5.952, 11.411], [3.995, 0.47, 2.2], [12.097, 2.499, 0.232], [0.912, 6.482, 8.487], [3.845, 2.251, 9.057], [4.536, 10.015, 2.221], [10.016, 2.149, 5.554], [6.041, 1.494, 5.617], [2.225, 13.519, 2.137], [9.938, 9.943, 6.902], [15.013, 2.659, 9.257], [4.408, 12.43, 7.385], [11.153, 9.969, 0.363], [14.302, 8.534, 13.119], [5.617, 13.383, 4.286], [8.454, 1.127, 13.596], [6.084, 8.375, 14.192], [13.827, 11.912, 10.293], [0.666, 0.856, 0.212], [8.768, 14.098, 6.582], [11.016, 1.168, 9.129], [12.561, 11.314, 3.977], [1.997, 2.289, 5.688], [12.69, 13.385, 6.961], [2.458, 12.492, 9.348], [6.546, 2.773, 1.932], [5.307, 9.211, 4.801], [13.49, 0.545, 12.344], [14.267, 7.752, 2.157], [4.349, 8.669, 8.04], [4.781, 6.03, 8.734], [3.139, 6.332, 4.884], [7.201, 9.409, 10.279], [11.672, 14.965, 0.318], [7.885, 4.908, 14.221], [7.22, 5.419, 5.389], [10.034, 7.844, 12.316], [13.596, 4.05, 6.146], [8.975, 4.03, 1.603], [0.35, 4.294, 2.214], [15.026, 4.331, 13.172], [2.146, 7.141, 0.243], [7.529, 2.918, 8.819], [13.056, 8.192, 6.069], [3.893, 5.105, 12.417], [10.109, 6.062, 8.256], [0.546, 12.336, 12.296], [6.244, 13.494, 10.526], [7.878, 12.257, 14.375], [11.819, 5.88, 0.023], [2.502, 1.034, 12.1], [10.728, 3.657, 11.667], [14.979, 11.499, 0.872], [1.066, 13.64, 5.573], [3.196, 9.147, 11.832], [4.796, 4.947, 1.437], [10.292, 7.986, 3.071], [6.169, 1.75, 12.106], [8.124, 15.154, 2.314], [0.992, 9.853, 6.004], [3.949, 12.929, 14.145], [11.632, 4.725, 4.306], [12.474, 6.626, 9.577], [10.114, 12.248, 10.071], [11.037, 0.09, 3.0], [13.788, 0.87, 3.692], [8.579, 11.4, 3.217], [11.805, 11.727, 13.371]]}}, "run_times": ["melt and quench on a learned NEP in LAMMPS, and an anneal on PET-MAD-S 1.6, 6 runs (100 atoms): 765 to 2,801 s each on 4 vCPUs (AMD EPYC, Intel Xeon).", "r²SCAN+rVV10 relaxation in VASP, 6 runs (100 atoms): 1,073 to 3,195 s each on 16 vCPUs (AMD EPYC).", "r²SCAN response to a field in VASP, 3 runs (100 atoms): 2,078 to 3,145 s each on 16 vCPUs (AMD EPYC).", "r²SCAN+rVV10 force constants in VASP, 3 runs (100 atoms): 648 to 1,451 s each on 16 vCPUs (AMD EPYC).", "r²SCAN+rVV10 elastic constants in VASP, 6 runs (100 atoms): 855 to 1,484 s each on 16 vCPUs (AMD EPYC, Intel Xeon).", "HSE06 levels in VASP, 4 runs (100 atoms): 207 to 295 s each on 16 vCPUs (AMD EPYC).", "r²SCAN optical spectrum in VASP, 4 runs (100 atoms): 455 to 1,727 s each on 16 vCPUs (AMD EPYC, Intel Xeon).", "r²SCAN response to a field in VASP, with no result: 126 s on 16 vCPUs (AMD EPYC)."]}